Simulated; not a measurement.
{"formula": "CdFe2O4", "space_group": "Fd-3m", "property": "relaxed structure and ground state", "method": {"name": "r²SCAN+D3", "program": "dft", "in_general": "The crystal is relaxed with density functional theory in a plane-wave PAW code, using r²SCAN+D3, with spin. That is r²SCAN, a meta-GGA functional, with the D3(BJ) correction for dispersion forces. DFT starts from a learned potential's guess (PET-MAD or PET-OMat) where that lies near the starting structure, and from the starting structure too where the guess goes far. A few collinear magnetic orders are tried wherever a moment survives, and the relaxation keeps the starting symmetry unless such an order lowers it. All this is at 0 K, for perfectly ordered crystals, without zero-point energy, spin–orbit coupling or a Hubbard U. D3 adds an attraction between pairs of atoms, whose strength goes by their elements and their numbers of neighbours. It is used with Becke–Johnson damping and without its three-body term. D4 has one, but its pair terms differ too, since they depend on charges and have other fitted numbers. In the binding between layers, chains or molecules, that difference outweighed the triples in about half of 38 crystals that we compared. For some elements the pairs' strength can change abruptly with the number of neighbours, which put steps of up to 75 meV per atom in the energies of their measured crystals as we scaled the cells. Such steps turned up with Cr, Mn, Fe, Co, Ni, Ge, Mo, Tc, Ru, Pd, In, Sn, W, Re, Tl and Pb, though seldom with some of them."}, "notes": ["The dispersion term of r²SCAN+D3 can change abruptly with an atom's number of neighbours. As we scaled measured crystals' cells, this put steps of up to 43 meV per atom in the energies of some with Fe. We didn't check this crystal or its elements' references for such a step. One could make its cell and energy wrong."], "values": {"volume_Å3_per_atom": 11.72, "density_g_per_cm3": 5.83, "formation_energy_eV_per_atom": -1.53, "band_gap_eV": 1.46, "least_direct_gap_eV": 1.52, "magnetic_order": "antiferromagnetic", "net_spin_moment_μB_per_formula_unit": 0.0, "largest_atomic_spin_moment_μB": 3.9}, "structure": {"origin_choice": 2, "cell": {"a": 8.689}, "sites": [["Cd", "8a", 0.125, 0.125, 0.125], ["Fe", "16d", 0.5, 0.5, 0.5], ["O", "32e", 0.2674, 0.2674, 0.2674]], "relaxed_in": "r²SCAN+D3", "starting_structure": "a calculated one from the Materials Project", "before_relaxation": {"space_group": "Fd-3m", "origin_choice": 2, "cell": {"a": 8.736}, "sites": [["Cd", "8a", 0.125, 0.125, 0.125], ["Fe", "16d", 0.5, 0.5, 0.5], ["O", "32e", 0.2672, 0.2672, 0.2672]]}}, "notes_on_the_results": {"notes": ["Relaxed CdFe₂O₄: space group Fd-3m, 14 atoms in the primitive cell, 11.72 Å³ per atom, 5.83 g/cm³", "Neighbours: Cd has 4 O at 2.14 Å [CdO₄ tetrahedron]. Fe has 6 O at 2.03 Å [FeO₆ octahedron, angles 81 to 99°]. O has 3 Fe at 2.03 Å and 1 Cd at 2.14 Å. The shortest Fe–Fe distance is 3.07 Å, Cd–Fe 3.60 Å and Cd–Cd 3.76 Å.", "Formation energy: −1.530 eV per atom, from hcp Cd (space group P6_3/mmc), ferromagnetic bcc Fe (space group Im-3m) and O₂ molecules.", "Magnetism: antiferromagnetic, with no net moment. Spins are opposed in 2/3 of the Fe–Fe pairs at 3.07 Å. The spins form (210) layers 1.0 Å apart, two up and two down. The moments within atomic spheres, whose radii are about 0.4 of each atom's shortest bond and so grow with it, are Fe ±3.90, O ±0.09 μB.", "This is the lowest state found from six collinear starts. On the structure relaxed from parallel spins, rougher runs with fewer k-points give the states these energies in meV per Fe, by the share of Fe–Fe pairs that are opposed: this order (2/3 at 3.08 Å and 1/3 at 5.33 Å), −54; 2/3 at 3.08 Å and 2/3 at 5.33 Å, −44; 1/3 at 3.08 Å and 2/3 at 5.33 Å, −35; half at 3.08 Å and half at 5.33 Å, −33; parallel, 0. With each relaxed and with the full k-points, this state lies 58 meV per Fe below parallel spins. The list leaves out the state without moments, which lies at +1608.", "This order strains the crystal by up to 0.8% and shifts atoms by up to 0.01 Å, which is averaged out in the structure above.", "Band gap (r²SCAN+D3): 1.46 eV, indirect. The least direct gap is 1.52 eV. That is in the zone of the magnetic cell, which is twice as large as the crystal's primitive cell and folds its bands."]}, "run_times": {"this_calculation": ["r²SCAN+D3 single point, 9 runs: from 4 s (14 atoms, 4×4×4 k-mesh, spin-polarised) to 18 s (28 atoms, 32 k-points, spin-polarised, light settings) on 4 vCPUs, summing to 1.7 min.", "r²SCAN+D3 single point (28 atoms, 108 k-points, spin-polarised): 19 s on 16 vCPUs (Intel Xeon).", "r²SCAN+D3 relaxation, 2 runs (spin-polarised, 5 steps): 7 s (14 atoms, 5×5×5 k-mesh) and 13 s (28 atoms, 36 k-points) on 16 vCPUs.", "r²SCAN+D3 single point with band energies, 3 runs (28 atoms, 108 k-points, spin-polarised): from 25 s (bands at 18 k-points) to 37 s (bands at 41 k-points) on 16 vCPUs (Intel Xeon), summing to 97 s.", "s-dftd3, D3 dispersion energies at several volumes (14 atoms): 1 s on 4 vCPUs (AMD EPYC).", "Together these used 43 vCPU-minutes."]}}